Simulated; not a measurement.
{"formula": "MgF2", "space_group": "P4_2/mnm", "property": "the optical frequencies, with the atoms that move in each", "method": {"name": "lattice dynamics at Γ, starting from the crystal as relaxed in rev-vdW-DF2", "program": "VASP 6.6.1", "run_in": "rev-vdW-DF2", "as_run": ["VASP calculated the vibrations at Γ from displacements in rev-vdW-DF2, for the relaxed crystal."], "in_general": "The harmonic frequencies at the zone centre of the primitive cell are calculated in the ground state's own method and magnetic order, for a metal or an insulator. They leave out the longitudinal shift, anharmonicity and the rest of the zone, so they can't show that a crystal is stable. Against 15 or more crystals' measurements, r²SCAN's and HSE06's highest frequency was typically 2 or 3% off, more if soft. Our DFT code gives the force constants, or VASP the forces on displaced atoms, from which our own scripts take them. The scripts impose the crystal's symmetry and the acoustic sum rule, and find the modes."}, "notes": ["VASP calculated the vibrations at Γ from displacements in rev-vdW-DF2, for the relaxed crystal."], "structure": {"cell": {"a": 4.662, "c": 3.076}, "sites": [["Mg", "2a", 0, 0, 0], ["F", "4f", 0.3031, 0.3031, 0]], "relaxed_in": "rev-vdW-DF2", "starting_structure": "a measured one from the Crystallography Open Database"}, "values": {"lowest_optical_vibration_at_Γ_in_cm⁻¹": 84, "highest_vibration_at_Γ_without_the_longitudinal_shift_in_cm⁻¹": 500}, "notes_on_the_results": {"notes": ["Optical vibrations at Γ in cm⁻¹, each with the element that has the largest share of its kinetic energy: 84 (100% F), 201 (56% Mg), 237 (×2, 71% F), 285 (×2, 100% F), 290 (100% F), 389 (61% Mg), 396 (100% F), 401 (×2, 96% Mg), 412 (56% F), 441 (×2, 65% F), 500 (100% F). In a polar crystal these are the transverse frequencies.", "Each element's frequency in cm⁻¹, if one of its atoms moved in every primitive cell, all in step, with the other atoms held, as a root mean square over sites and directions: Mg 334 and F 313. That leaves out the forces between an atom and its own copies, the nearest 3.1 Å away, so an atom that moved alone could be far faster. The root mean square of all the frequencies at Γ, with the three acoustic ones as zero, is 320 cm⁻¹."]}, "run_times": {"this_calculation": ["VASP, rev-vdW-DF2 forces in one displaced cell for Γ phonons, 8 runs (6 atoms, 128 k-points): 26 to 83 s each on 16 vCPUs, summing to 6.2 min."]}}